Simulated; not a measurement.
{"formula": "CrFe4", "space_group": "Fmmm", "property": "plasma frequency and Fermi velocity", "method": {"name": "r²SCAN", "program": "The DFT code and BoltzTraP2 26.3.1", "known_error": "In our tests on 28 metals, its plasma frequencies missed the measured ones by 13% in the median and were mostly too high, most of all in the magnets Fe and FeSn, at 1.7 and 2.6 times the measured."}, "notes": ["BoltzTraP2 interpolated the bands from 657 irreducible k-points. The sums over the Fermi surface are at 300 K, without spin–orbit coupling. The plasma frequency is Drude's, unscreened. All electrons are taken to have one mean free path λ, which isn't calculated. Correlations that make electrons heavier are left out.", "These are the figures of the magnetic order that is given, and can change much with that order.", "The remaining notes are on the crystal's structure and ground state.", "r²SCAN puts the magnetic metals Cr, Fe and Co too low in energy beside many of their compounds, so one that has been made can seem unstable, most of all where that element is among its competing phases.", "r²SCAN can give a metal moments that are too large, or that the real one lacks, and can choose the wrong order."], "structure": {"cell": {"a": 2.864, "b": 3.996, "c": 20.173}, "sites": [["Cr", "4a", 0, 0, 0], ["Fe", "8i", 0, 0, 0.1999], ["Fe", "8i", 0, 0, 0.4004]], "relaxed_in": "r²SCAN", "starting_structure": "a calculated one from the Materials Project"}, "values": {"plasma_frequency_eV": 5.21, "rms_fermi_velocity_1e5_m_per_s": 4.2, "resistivity_times_mean_free_path_1e-16_ohm_m2": 8.91, "lowest_plasma_frequency_eV": 4.31, "highest_plasma_frequency_eV": 5.79, "resistivity_times_mean_free_path_along_best_axis_1e-16_ohm_m2": 6.71, "resistivity_times_mean_free_path_along_worst_axis_1e-16_ohm_m2": 14.4, "spin_polarisation_of_current_percent": 34}, "ground_state": {"method": "r²SCAN", "program": "dft", "energy_above_hull_meV_per_atom": 99, "magnetic_order": "ferrimagnetic"}, "notes_on_the_results": {"notes": ["The plasma frequency is 5.79 eV along a, 5.42 along b and 4.31 along c, with a root mean square of 5.21.", "The resistivity times λ is 6.71 × 10⁻¹⁶ Ω m² along a, 8.46 along b and 14.4 along c, with a harmonic mean of 8.91.", "The mean plasma frequency is 4.26 eV for the majority spin and 3.00 eV for the minority spin, which add in squares. In these sums the two spins have 0.37 and 0.31 states per eV and atom, with root-mean-square velocities of 4.65 and 3.59 × 10⁵ m/s. With one relaxation time, the current's spin polarisation is 34%, in favour of the majority spin."]}, "run_times": {"this_property": ["r²SCAN single point with band energies, 3 runs (5 atoms, 1,600 k-points, spin-polarised): from 13 s (bands at 229 k-points) to 19 s (bands at 657 k-points) on 16 vCPUs (AMD EPYC), summing to 50 s.", "BoltzTraP2, band interpolation and Boltzmann transport, 2 runs (5 atoms, 15 bands): 17 s (657 irreducible k-points) and 20 s (229 irreducible k-points) on 4 vCPUs (AMD EPYC).", "Together these used 16 vCPU-minutes."]}}